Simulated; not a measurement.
{"formula": "Zr3TiAu4", "space_group": "P4mm", "property": "plasma frequency and Fermi velocity", "method": {"name": "r²SCAN", "program": "The DFT code and BoltzTraP2 26.3.1", "known_error": "In our tests on 28 metals, its plasma frequencies missed the measured ones by 13% in the median and were mostly too high, most of all in the magnets Fe and FeSn, at 1.7 and 2.6 times the measured."}, "notes": ["BoltzTraP2 interpolated the bands from 144 irreducible k-points. The sums over the Fermi surface are at 300 K, without spin–orbit coupling. The plasma frequency is Drude's, unscreened. All electrons are taken to have one mean free path λ, which isn't calculated. Correlations that make electrons heavier are left out."], "structure": {"cell": {"a": 4.945, "c": 6.279}, "sites": [["Zr", "1a", 0, 0, 0], ["Zr", "2c", 0.5, 0, 0.2995], ["Ti", "1b", 0.5, 0.5, 0.0059], ["Au", "1a", 0, 0, 0.5252], ["Au", "1b", 0.5, 0.5, 0.5332], ["Au", "2c", 0.5, 0, 0.7877]], "relaxed_in": "r²SCAN", "starting_structure": "a calculated one from the Open Quantum Materials Database"}, "values": {"plasma_frequency_eV": 3.85, "rms_fermi_velocity_1e5_m_per_s": 4.53, "resistivity_times_mean_free_path_1e-16_ohm_m2": 16.2, "lowest_plasma_frequency_eV": 3.25, "highest_plasma_frequency_eV": 4.11, "resistivity_times_mean_free_path_along_best_axis_1e-16_ohm_m2": 14.4, "resistivity_times_mean_free_path_along_worst_axis_1e-16_ohm_m2": 21.7}, "ground_state": {"method": "r²SCAN", "program": "dft", "energy_above_hull_meV_per_atom": 41, "magnetic_order": "none"}, "notes_on_the_results": {"notes": ["The plasma frequency is 4.11 eV in the ab plane and 3.25 along c, with a root mean square of 3.85. On their own k-mesh, these sums have 0.53 states per eV and atom at the Fermi level.", "The resistivity times λ is 14.4 × 10⁻¹⁶ Ω m² in the ab plane and 21.7 along c, with a harmonic mean of 16.2."]}, "run_times": {"this_property": ["r²SCAN single point with band energies, 2 runs (8 atoms, 288 k-points): 53 s (bands at 60 k-points) and 79 s (bands at 144 k-points) on 4 vCPUs (Intel Xeon).", "r²SCAN single point with band energies (8 atoms, 288 k-points, bands at 320 k-points): 15 s on 16 vCPUs (AMD EPYC).", "BoltzTraP2, band interpolation and Boltzmann transport, 2 runs (8 atoms, 4 bands): 4 s (60 irreducible k-points) and 4 s (144 irreducible k-points) on 4 vCPUs (AMD EPYC).", "Together these used 13 vCPU-minutes."]}}